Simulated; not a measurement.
{"formula": "LaYIn2", "space_group": "Fm-3m", "property": "relaxed structure and formation energy", "method": {"name": "r²SCAN", "program": "dft", "known_error": "On alloys and other crystals with few anions or none in our tests, it missed measured formation enthalpies by 0.05 eV per atom and volumes by 1.5% on average. Its competing phases and elements may have used one too. Put on one zero, their energies agreed within 0.13 meV per atom in nine of ten, but about one magnetic run in fifty ended in another state."}, "notes": ["A learned potential took the relaxation's first steps, and DFT finished it. No distortion of lower symmetry was looked for, except any that an order of spins or orbitals brings, so the crystal may be unstable against one.", "The hull is built from a list of measured and predicted phases of these elements, in the same method. Most of those were relaxed by a learned potential and then loosely by DFT, which in a few left the potential's cell as it was.", "In our tests the cohesive energies of 22 transition metals missed by 0.4 eV per atom on average, and a compound carries its elements' errors in proportion.", "The states at the Fermi level are averaged over about 0.1 eV.", "The formation energy is relative to double hcp La, hcp Y (ferromagnetic in r²SCAN, unlike the real metal; the moments lower that metal by about 40 meV per Y atom) and tetragonal In.", "Our list of phases has no other structure of this formula, so none was compared."], "values": {"formation_energy_eV_per_atom": -0.621, "energy_above_hull_meV_per_atom": 28, "cohesive_energy_eV_per_atom": 3.83, "band_gap_eV": 0.0, "states_at_fermi_level_per_eV_per_atom": 0.47, "unenhanced_sommerfeld_coefficient_mJ_per_K2_per_mol_of_atoms": 1.11, "density_g_per_cm3": 6.61, "volume_Å3_per_atom": 28.74, "magnetic_order": "none", "dimensions_of_bonding": 3, "is_polar": false, "nearest_neighbours_Å": {"La–In": 3.34, "Y–In": 3.34}, "neighbours": {"La": "8 In at 3.34 Å and 6 Y at 3.86 Å", "Y": "8 In at 3.34 Å and 6 La at 3.86 Å", "In": "4 Y at 3.34 Å and 4 La at 3.34 Å"}, "shortest_distances_of_other_pairs_Å": {"In–In": 3.86}, "lowest_mixture_of_other_formulas": [{"formula": "La2Y3In4", "space_group": "P2_1/c", "share_of_atoms": 0.643, "formation_energy_eV_per_atom": -0.635, "structure_is_by_analogy": true}, {"formula": "La3In5", "space_group": "Cmcm", "share_of_atoms": 0.286, "formation_energy_eV_per_atom": -0.686, "structure_is_by_analogy": true}, {"formula": "YIn", "space_group": "Cmcm", "share_of_atoms": 0.071, "formation_energy_eV_per_atom": -0.621, "structure_is_by_analogy": true}], "energy_above_that_mixture_meV_per_atom": 28}, "structure": {"cell": {"a": 7.719}, "sites": [["La", "4a", 0, 0, 0], ["Y", "4b", 0.5, 0.5, 0.5], ["In", "8c", 0.25, 0.25, 0.25]], "relaxed_in": "r²SCAN", "before_relaxation": {"source": "a calculated one from the Alexandria database", "space_group": "Fm-3m", "cell": {"a": 7.724}, "sites": [["La", "4a", 0, 0, 0], ["Y", "4b", 0.5, 0.5, 0.5], ["In", "8c", 0.25, 0.25, 0.25]]}}, "notes_on_the_results": {"notes": ["The YIn in the mixture lies 17 meV per atom below a measured form, which is in space group Pm-3m (COD 1539397).", "The relaxed crystal is itself among the listed phases, one built by analogy with a form of LaHoIn₂.", "No lower state came from starting with parallel or opposed spins."]}, "run_times": {"relaxation_and_ground_state": ["The learned potential PET-MAD, first guess at the structure, which DFT may not use (4 atoms): 13 s on 4 vCPUs (AMD EPYC).", "r²SCAN single point, 9 runs: from 5 s (4 atoms, 432 k-points, light settings) to 13 s (8 atoms, 256 k-points, spin-polarised, light settings) on 4 vCPUs (AMD EPYC), summing to 75 s.", "r²SCAN relaxation, 2 runs (4 atoms, 4 steps): 8 s (7×7×7 k-mesh) and 14 s (12×12×12 k-mesh) on 4 vCPUs (AMD EPYC).", "r²SCAN single point with band energies (4 atoms, 7×7×7 k-mesh, bands at 72 k-points): 7 s on 4 vCPUs (AMD EPYC).", "Together these used 7.8 vCPU-minutes."]}}